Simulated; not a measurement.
{"formula": "MnNi6Al", "space_group": "P4/mmm", "property": "magnetic moments under pressure", "method": {"name": "r²SCAN, from cells of slightly less and more volume with the shape and atoms relaxed, at 0 K", "program": "dft", "known_error": "In our tests of r²SCAN on three strongly magnetic metals, the net moment's fall with pressure was within 12% of the measured one in two of them, but three times too small in YFe₂, and in 29 crystals whose d ln m/d ln V was 1 or more, another meta-GGA found no magnetic order in half, and typically differed by a factor of two in the rest."}, "notes": ["The remaining notes are on the crystal's structure and ground state.", "r²SCAN can give a metal moments that are too large, or that the real one lacks, and can choose the wrong order."], "values": {"log_moment_slope_with_log_volume": 0.74, "hydrostatic_bulk_modulus_GPa": 192}, "structure": {"cell": {"a": 5.004, "c": 3.535}, "sites": [["Mn", "1a", 0, 0, 0], ["Ni", "2f", 0, 0.5, 0], ["Ni", "4k", 0.251, 0.251, 0.5], ["Al", "1c", 0.5, 0.5, 0]], "relaxed_in": "r²SCAN", "starting_structure": "a calculated one from the Alexandria database"}, "ground_state": {"method": "r²SCAN", "program": "dft", "energy_above_hull_meV_per_atom": 11, "magnetic_order": "ferromagnetic"}, "notes_on_the_results": {"notes": ["With 2% less and more volume (steps of 0.02 in ln V), and the shape and atoms relaxed, in the same magnetic order, the pressure changes by +4.03 and −3.66 GPa, which is a bulk modulus of 192 GPa. Each 1% of volume changes a by 0.34% and c by 0.32%.", "The integral of the spin density's size, which is 0.97 μB per atom, changes by −1.48% when squeezed and by +1.50% when stretched, so d ln m/d ln V is 0.74. The net moment changes by −0.082 and +0.084 μB per formula unit."]}, "run_times": {"this_property": ["r²SCAN relaxation in a fixed cell, 7 runs (8 atoms, 980 k-points, spin-polarised): from 7 s (1 step) to 25 s (3 steps) on 16 vCPUs, summing to 88 s."]}}